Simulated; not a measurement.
{"formula": "Zn2SiO5", "space_group": "Imm2", "property": "surface energy and band edges", "of": {"face": "(1 0 0)", "termination": "2 Zn, with 2 O at 0.80 Å beneath it as cut"}, "method": {"name": "r²SCAN on a slab, with HSE06 for the band edges that are marked so", "program": "dft", "known_error": "In our tests on ten faces, ionisation energies were on average 0.4 eV off in HSE06 and 0.8 in r²SCAN, and up to 1.1 and 1.7 too low (MgO), and seven faces' affinities 0.3 and 0.4 eV off on average, and up to 0.9 and 1.2; the surface energy is untested."}, "notes": ["The band edges are the crystal's own, and leave out the face's states in the gap.", "The cut isn't flat, but goes round some atoms.", "The cut breaks 14.2 Zn–O (1.96 to 1.97 Å) bonds per nm², for the two new faces together.", "The slab is bare and stoichiometric. A learned potential (PET-OMat) chose its cut and starting positions, from which r²SCAN relaxed it, with its middle held. A reconstruction may have been missed.", "The remaining notes are on the crystal's structure and ground state.", "The gap in r²SCAN is typically 20 to 30% too narrow, by our tests."], "caution": "Some of these results are doubtful; see the notes after them.", "structure": {"cell": {"a": 7.686, "b": 11.125, "c": 5.078}, "sites": [["Zn", "8e", 0.2222, 0.1541, 0], ["Si", "4d", 0, 0.1376, 0.488], ["O", "2a", 0, 0, 0.3782], ["O", "2b", 0, 0.5, 0.629], ["O", "4c", 0.3471, 0, 0.9613], ["O", "4d", 0, 0.1431, 0.8072], ["O", "8e", 0.1733, 0.1996, 0.3665]], "relaxed_in": "r²SCAN", "starting_structure": "a calculated one from the Alexandria database", "slab": {"atoms": 80, "thickness_A": 19.2, "surface_cell": {"a": 5.08, "b": 11.13, "gamma": 90.0}}}, "values": {"surface_energy_J_per_m2": 1.0, "ionisation_energy_eV": 6.86, "electron_affinity_eV": 3.93, "ionisation_energy_hse06_eV": 7.84, "electron_affinity_hse06_eV": 3.44, "gap_at_face_eV": 2.72, "empty_surface_states_below_conduction_bottom_eV": 0.21, "tensile_surface_stress_averaged_over_directions_N_per_m": 3.5, "outer_atoms_move_out_from_slab_middle_A": {"Zn": -1.45}}, "ground_state": {"method": "r²SCAN", "program": "dft", "energy_above_hull_meV_per_atom": 115, "magnetic_order": "none"}, "notes_on_the_results": {"notes": ["Relaxing moves Zn atoms by up to 2.6 Å, so the values are of a face that has rearranged, and may no longer end as it was cut."]}, "run_times": {"this_property": ["The learned potential PET-OMat, first guess at the structure, which DFT may not use (16 atoms): 8 s on 4 vCPUs (Intel Xeon).", "The learned potential PET-OMat, screening and relaxations of candidate slabs, 4 runs (at most 128 atoms): from 68 s (1 face) to 13 min (12 faces) on 16 vCPUs, summing to 20 min.", "r²SCAN single point, 16 runs: from 16 s (48 atoms, 12 k-points, cell with vacuum) to 5.5 min (96 atoms, 48 k-points, cell with vacuum) on 16 vCPUs, summing to 28 min.", "r²SCAN single point, 8 runs: from 10 s (32 atoms, 6 k-points, cell with vacuum) to 53 s (48 atoms, 8 k-points, cell with vacuum) on 4 vCPUs (AMD EPYC), summing to 3.7 min.", "r²SCAN single point, 3 runs: from 9 s (16 atoms, 54 k-points) to 4.3 min (64 atoms, 44 k-points, cell with vacuum) on 4 vCPUs (AMD EPYC), summing to 4.7 min.", "r²SCAN single point (32 atoms, 484 k-points): 5 s on one H100 GPU.", "r²SCAN relaxation in a fixed cell, 11 runs (cell with vacuum): from 17 s (32 atoms, 12 k-points, 6 steps) to 5.0 min (96 atoms, 20 k-points, 8 steps) on 16 vCPUs, summing to 17 min.", "r²SCAN single point with band energies, 5 runs (cell with vacuum): from 34 s (48 atoms, 12 k-points, bands at 22 k-points) to 6.5 min (96 atoms, 44 k-points, bands at 18 k-points) on 16 vCPUs, summing to 17 min.", "r²SCAN single point with band energies (16 atoms, 45 k-points, bands at 1 k-point): 9 s on 4 vCPUs (AMD EPYC).", "HSE06 single point with band energies (16 atoms, 45 k-points, bands at 1 k-point): 19 s on 16 vCPUs (AMD EPYC).", "HSE06 single point, 5 runs (cell with vacuum): from 54 s (32 atoms, 6 k-points) to 3.9 min (64 atoms, 8 k-points) on 16 vCPUs, summing to 11 min.", "r²SCAN relaxation in a fixed cell (64 atoms, 8 k-points, cell with vacuum, 7 steps): 2.5 min on 4 vCPUs (AMD EPYC 9R45).", "r²SCAN relaxation in a fixed cell (64 atoms, 24 k-points, cell with vacuum, 5 steps): 62 s on 16 vCPUs (AMD EPYC).", "Together these used 26 vCPU-hours and 5 s of an H100.", "These runs were for 6 cuts of its faces together."]}}